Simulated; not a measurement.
{"formula": "NbCo2P", "space_group": "Pnma", "property": "orbital make-up of the electronic states", "method": {"name": "r²SCAN, with Löwdin's projections of the states", "program": "our DFT code", "known_error": "In our tests on 61 crystals, our DFT code and VASP agreed within 0.05 eV on a centre and 1 point on a share nine times in ten, but another choice of orbitals often changes a share by 10 to 60% of itself, and typically moves a centre by 0.1 eV, or by 0.3 for an early metal's d and 0.7 for a metal's p."}, "notes": ["Our DFT code projects the states on free atoms' orbitals, made orthogonal by Löwdin's method, and our own script averages over energy, so counts and shares are approximate.", "A shell's centre is the mean energy of the middle 80% of its filled states, over all its element's atoms, and its marks are the means around their 10% and 90% points. Its count includes its share of the bonds, so a formally empty shell has one too.", "Energies are from the Fermi level, and states are counted down to −12 eV, or −17 for Nb 4d and P 3p. A shell may have gaps between its marks, so its centre is a mean and needn't be a level. Weight in a distant band can pull a mark far out, and the centre too.", "Densities of states are of both spins, and are converged to about 5%, except beside narrow peaks and in dips. Those at the Fermi level are averaged over about 0.1 eV, so beside a steep edge they take in its tail.", "The rest of the states lies in shells that aren't named, such as most elements' outer s, or in no orbital, as between the atoms. Most metals' empty p shells aren't projected on, so their neighbours' counts and shares take in part of that weight.", "The remaining notes are on the crystal's structure and ground state.", "r²SCAN puts the magnetic metals Cr, Fe and Co too low in energy beside many of their compounds, so one that has been made can seem unstable, most of all where that element is among its competing phases.", "r²SCAN can give a metal moments that are too large, or that the real one lacks, and can choose the wrong order."], "values": {"filled_shells": {"Nb 4d": {"electrons_per_atom": 4.4, "centre_eV": -3.18, "lower_mark_eV": -7.3, "upper_mark_eV": -0.8}, "Co 3d": {"electrons_per_atom": 7.9, "centre_eV": -2.35, "lower_mark_eV": -4.6, "upper_mark_eV": -0.8}, "P 3p": {"electrons_per_atom": 3.7, "centre_eV": -5.95, "lower_mark_eV": -7.7, "upper_mark_eV": -2.8}}, "states_at_the_fermi_level_per_eV_per_atom": 0.53, "mean_states_per_eV_per_atom_in_ranges_from_the_fermi_level": {"−1.5 to 0 eV": 0.97, "−0.3 to 0 eV": 0.46, "0 to 0.3 eV": 0.73, "0 to 1.5 eV": 0.75}, "shares_at_the_fermi_level_percent": {"Co 3d": 64, "Nb 4d": 26, "P 3p": 6, "the rest": 5}, "states_at_the_fermi_level_per_eV_per_atom_of_its_element": {"Nb 4d": 0.56, "Co 3d": 0.68, "P 3p": 0.12}}, "structure": {"cell": {"a": 13.061, "b": 6.27, "c": 4.731}, "sites": [["Nb", "4c", 0.1084, 0.25, 0.2492], ["Nb", "4c", 0.3599, 0.25, 0.5226], ["Co", "8d", 0.0352, 0.0498, 0.7523], ["Co", "8d", 0.2143, 0.5505, 0.5389], ["P", "4c", 0.1801, 0.25, 0.766], ["P", "4c", 0.4295, 0.25, 0.0153]], "relaxed_in": "r²SCAN", "starting_structure": "a calculated one from the Alexandria database"}, "ground_state": {"method": "r²SCAN", "program": "our DFT code", "energy_above_hull_meV_per_atom": 99, "magnetic_order": "antiferromagnetic"}, "notes_on_the_results": {"notes": ["Within 1.5 eV of the Fermi level the density of states, per eV and atom and averaged over about 0.1 eV, is highest (1.51) at −1.15 eV. Within 1.5 eV of the Fermi level it is lowest (0.45) at −0.15 eV."]}, "run_times": {"this_property": ["Our DFT code, r²SCAN single point with density of states (32 atoms, 144 k-points, 770-point k-mesh for the density of states, spin-polarised): 38 min on 16 vCPUs (Intel Xeon)."]}}